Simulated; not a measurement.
{"series": "H beside Sn on the In site of amorphous In₂O₃ in a stack of amorphous HfO₂ on amorphous In₂O₃, by its depth at interface 1, amorphous In₂O₃ under amorphous HfO₂", "what_changes": "its depth, and with it the local bonds and strain, which differ from site to site", "about": "These values are gathered from the members' own records, and the series may have further members that aren't given here. A pair of members is compared in the methods that have both. The methods disagree on it if two put it in opposite orders, each by more than any stated margin, and it's otherwise too close to tell if one is within that margin. Signs are counted likewise. A percentage is null where the mean size is within the margin. Agreement between methods doesn't show that they're right.", "quantities": [{"quantity": "the binding energy against the free atoms or radicals, in eV, with the Fermi level at mid-gap in amorphous In₂O₃", "methods_and_checks": ["Plane-wave PAW DFT, with waves that fade out about a cutoff of 510 eV and end at 561, the one k-point (¼, ¼, ¼) and 0.01 eV of Gaussian smearing. The meta-GGA r²SCAN and the screened hybrid HSE06 each relaxed all the atoms, at a fixed lattice. The learned potential PET-MAD proposed the forms. Each defect is in its lowest held charge, and a group such as OH is whole unless a note says otherwise. A layer's band edges are calculated apart, in the same functional on a k-mesh, and lined up by the potential at its inner atoms. They are the bulk material's, and lack a thin layer's confinement, though a monolayer's are those of the lone sheet. A crystal's have r²SCAN's shift from spin–orbit coupling, which nothing else has, and a glass's lie in the tails of its bands. Against 10 measured activation energies of H₂'s reaction with dangling bonds and of the H's loss, with zero-point terms, HSE06 was 0.35 eV off on average (16% of their size). That missed our marks, but beat predicting no change between like cases. The others' mean misses were: HISS 0.36 eV (17%), r²SCAN 0.39 eV (18%). At the Si and Ge of a channel, its barriers counted from H₂ in the gas were on average 0.33 eV too low (21%), and its energies to free an H atom 0.48 eV too high (18%). Some of the measured barriers count from H₂ dissolved in the oxide, which could move that first error by 0.1 eV (6%) either way. Those are all in Si, SiGe, SiC or SiO₂, and no other material's, passivant's or step's energy was checked. r²SCAN's anharmonic X–H stretches were on average 2.6% from 12 measured ones, some of them on free surfaces. That failed our check, as it did no better between like cases than predicting no change. Against 10 measured levels of dangling bonds at Si and SiC under SiO₂, HSE06 was 0.58 eV off on average (28% of the gap). That failed our check, as it did no better between like cases than predicting no change. On Si its +1/0 levels were on average 0.31 eV too low (28%), and its 0/−1 levels 0.13 eV too high (12%). On SiC those of a C adatom over a second-layer C, which may not be the measured centre, were 2.01 eV too high (62%). Against 46 measured levels of main-group defects in bulk crystals, placed in the middle of such stacks' channels, HSE06 gave a value for 43, and was 0.13 eV off on average (7% of the gap). That missed our marks, but beat predicting no change between like cases. Against 24 measured levels of transition metals placed likewise, HSE06 was 0.18 eV off on average (13% of the gap). That passed our check. Against 9 measured levels in insulators, which are less surely assigned, HSE06 gave a value for 7, and was 0.54 eV off on average (8% of the insulator's calculated gap), mostly too low. That missed our marks, but beat predicting no change between like cases. Against 36 measured valence offsets at insulators, HSE06 was 0.73 eV off on average (36% of their size), mostly too low. That missed our marks, but beat predicting no change between like cases. HSE06's isotropic hyperfine couplings were a median of 22% from 9 measured ones. That missed our marks, but beat predicting no change between like cases."], "members": [{"member": "at a depth of 0.3 Å (In13, which was bonded to five O)", "note": "At mid-gap HSE06 has the charge +1 when bare, and +2 with the passivant.", "HSE06": 4.38, "HISS": 4.57, "r²SCAN": 3.98}, {"member": "at a depth of 3.0 Å (In12, which was bonded to six O)", "note": "At mid-gap HSE06 has the charge +3 when bare, and +2 with the passivant. Bare: In HSE06 these atoms have left their sites in the clean stack, by up to 1.9 Å: in charge +3 and +2, In5. The energies and levels of such a charge include that rearrangement. Bare: In charge +3 the atoms ended in different forms in HSE06 and r²SCAN, so part of their difference is one of structure. Bare: In HSE06's charge +3 and +2 the stack has rebonded well beyond the defect, and an atom over 5 Å away has moved by over 1 Å. Its energy and levels include that rearrangement. Bare: In HSE06's charge +3 the stack's own anions have bonded to each other (O61–O128), which takes two holes. A level that makes such a bond may be the stack's own, and the search reaches it beside only some defects. With the passivant: In HSE06 these atoms have left their sites in the clean stack, by up to 1.8 Å: in charge +4, In5. The energies and levels of such a charge include that rearrangement. With the passivant: In charge +2 the atoms ended in different forms in HSE06 and r²SCAN, so part of their difference is one of structure. With the passivant: In HSE06's charge +4 the stack has rebonded well beyond the defect, and an atom over 5 Å away has moved by over 1 Å. Its energy and levels include that rearrangement. With the passivant: In HSE06's charge +4 the stack's own anions have bonded to each other (O61–O128), which takes two holes. A level that makes such a bond may be the stack's own, and the search reaches it beside only some defects.", "HSE06": 4.53, "HISS": 4.72, "r²SCAN": 4.25}, {"member": "at a depth of 6.6 Å (In4, which was bonded to six O)", "note": "At mid-gap HSE06 has the charge +1 when bare, and +2 with the passivant. With the passivant: In charge +2 the atoms ended in different forms in HSE06 and r²SCAN, so part of their difference is one of structure.", "HSE06": 4.96, "HISS": 5.22, "r²SCAN": 4.57}], "agreement": {"margin": 0.05, "all methods": {"on_each_member's_sign": {"agree": 3, "disagree": 0}, "on_each_pair's_order": {"agree": 3, "disagree": 0}}, "HISS against HSE06": {"on_each_member's_sign": {"agree": 3, "disagree": 0}, "on_each_pair's_order": {"agree": 3, "disagree": 0}, "mean_difference": 0.213, "mean_absolute_difference_as_percent_of_the_mean_size": 4.6, "mean_absolute_difference_in_changes_between_members_as_percent_of_their_mean_size": 12.1}, "r²SCAN against HSE06": {"on_each_member's_sign": {"agree": 3, "disagree": 0}, "on_each_pair's_order": {"agree": 3, "disagree": 0}, "mean_difference": -0.357, "mean_absolute_difference_as_percent_of_the_mean_size": 7.7, "mean_absolute_difference_in_changes_between_members_as_percent_of_their_mean_size": 20.7}}}, {"quantity": "the energy that passivation takes up, in eV, with atoms exchanged with their elements and the Fermi level at mid-gap in amorphous In₂O₃"}]}